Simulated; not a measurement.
{"formula": "FeRu3O6", "space_group": "Cmmm", "property": "optical response and colour of a metal", "method": {"name": "r²SCAN+U (U = 2.5 eV on Fe)", "program": "dft", "known_error": "In our tests on 21 metals, its reflectance near 633 nm missed the measured one by 4 percentage points in the median, but by 19 to 28 in copper, TiN and AuAl₂, and in an earlier test by 38 in VN."}, "notes": ["The spectrum is that of independent particles, without local fields or spin–orbit coupling. The free electrons' damping isn't calculated, but taken as 0.1 eV. The transitions between bands are smeared by 0.1 eV, and their lifetimes, which would smooth peaks and dips, are left out.", "A reflectance is a flat surface's at normal incidence, and the colour is that of its mirror reflection in daylight. They and ε are means over polarisations. The film is free-standing and has that mean ε, and the sunlight is AM1.5G. The sphere is far smaller than the wavelength, and a value for a range is a mean over photon energy. The dip is the lowest clear local minimum from 390 to 750 nm, and its place is only rough.", "These are the figures of the magnetic order that is given, and can change much with that order. The plasma energy and colour can be far off if the moments are false.", "The lowest plasmon is taken as the first energy at which ε₁ rises through zero with an ε₂ under 2, or under 5 if that zero is sharp. The strongest peak of energy loss can lie far higher.", "The remaining notes are on the crystal's structure and ground state.", "r²SCAN+U can choose the wrong magnetic order, or give one to a crystal that really has none."], "caution": "The crystal's structure or ground state is in some doubt; see the notes after the results.", "structure": {"cell": {"a": 7.157, "b": 10.336, "c": 2.989}, "sites": [["Fe", "2a", 0, 0, 0], ["Ru", "2b", 0.5, 0, 0], ["Ru", "4f", 0.25, 0.25, 0.5], ["O", "4j", 0, 0.1496, 0.5], ["O", "8p", 0.1896, 0.3681, 0]], "relaxed_in": "r²SCAN+U (U = 2.5 eV on Fe)", "starting_structure": "a calculated one from the Alexandria database"}, "values": {"unscreened_plasma_energy_of_free_electrons_eV": 3.14, "least_unscreened_plasma_energy_over_polarisations_eV": 2.3, "polarisation_of_plasmon_and_onset": "along c", "lowest_plasmon_eV": 2.3, "interband_onset_eV": null, "width_of_clear_window_above_plasmon_eV": 0.0, "reflectance_percent": {"450 nm": 26, "550 nm": 26, "633 nm": 38, "650 nm": 40}, "permittivity_at_633_nm": {"ε1": 0.36, "ε2": 4.8}, "dip_in_reflectance": {"wavelength_nm": 520, "reflectance_percent": 23}, "interband_ε2": {"0.5 eV": 19, "0.75 eV": 22, "1 eV": 16, "1.25 eV": 13, "1.5 eV": 12, "2 eV": 4.6, "3 eV": 5.7, "5 eV": 4.2}, "colour_CIELAB": {"L*": 61, "a*": 13, "b*": 5, "C*": 14}, "sunlight_absorbed_by_an_opaque_piece_percent": 58, "daylight_through_a_10_nm_film_percent": 64, "width_of_hyperbolic_range_eV": 0.12, "absorption_of_a_small_sphere_in_water_um2_per_um3": {"400 to 700 nm": 21, "700 to 1350 nm": 9.0}, "mean_interband_ε2_from_800_to_2500_nm": 17}, "ground_state": {"method": "r²SCAN+U", "program": "dft", "energy_above_hull_meV_per_atom": 162, "magnetic_order": "ferrimagnetic"}, "notes_on_the_results": {"notes": ["The free electrons' plasma energy is 3.14 eV (2.3 along a, 2.5 along b and 4.3 along c). The plasmon is given for light polarised along c, where the crystal conducts best. With the transitions between bands, the lowest plasmon lies at 2.30 eV, where that polarisation's ε₁ rises through zero and ε₂, with the free electrons' part, is 2.9. With such a loss a zero counts only if its width is under a fifth of its energy, and this one's width is 0.44 eV. By axis, the lowest plasmons are: none under 8 eV (a zero at 0.74 eV is too damped) along a, none under 8 eV (a zero at 0.69 eV is too damped) along b and 2.30 eV along c.", "Up to 8 eV, the mean ε₂ of the transitions between bands has local peaks of 27 at 0.6 eV, 8.3 at 3.6 eV and 5.5 at 5.8 eV. For light polarised along c, the ε₂ of the transitions between bands is already over 1 at 0.3 eV, the lowest energy that is looked at, so no onset is given. It is over 1 at the plasmon, so no clear window, in which it would stay under 1, opens there.", "At 633 nm, by axis, ε is 5.1 + 3.5i along a, 0.48 + 6.5i along b and −4.5 + 4.2i along c. Depending on the polarisation, it reflects 20% along a, 34% along b and 59% along c, a contrast of 39 points.", "Between 0.5 and 5 eV, a small sphere of it in water absorbs with its most prominent peak at 2.12 eV, where its cross-section for each volume is 31 μm² per μm³ and ε is −2.5 + 3.3i for the polarisation that absorbs most. By 5 eV that cross-section has risen further, to 45. The sphere's plasmon needs ε₁ near −3.5 and a small ε₂.", "From 1.86 eV to 1.98 eV the crystal is hyperbolic: ε₁ is negative for one polarisation and positive for another, and in both larger in size than ε₂. The loss matters least at 1.90 eV, where ε is 4.3 + 3.6i along a, −0.89 + 7.4i along b and −5.3 + 4.6i along c. Its lower end is set by the positive ε₁, and just beyond it ε is 3.8 + 3.8i along a. Its upper end is set by the negative ε₁, and just beyond it ε is −4.1 + 4.1i along c.", "The remaining notes are on the crystal's structure and ground state.", "The crystal comes out as a metal with its U, which suits insulators: a U favours moments, and an order of charges or orbitals that would open a gap can be missed.", "The ground state leaves out spin–orbit coupling, which is strong on Ru, and can change or remove the moments, and with them the order and any gap."]}, "run_times": {"this_property": ["r²SCAN+U single point with independent-particle optics (10 atoms, 832 k-points, 208-point k-mesh for the optics, 109 bands, k·p interpolation between the k-points, spin-polarised): 24 s on 16 vCPUs (AMD EPYC)."]}}